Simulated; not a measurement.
{"property": "capture of carriers at a defect's level", "host": "wurtzite AlN", "formula": "AlN", "space_group": "P6_3mc", "defect": "Be on a site of Al next to C on a site of N", "symbol": "Be_Al–C_N", "level": "(0/-1)", "series": ["Capture at the levels of Be_Al–C_N in wurtzite AlN", "Capture at the (0/-1) level of Be_Al in wurtzite AlN, alone and with a neighbouring defect", "Capture at the (0/-1) level of C_N in wurtzite AlN, alone and with a neighbouring defect"], "method": "Every value is calculated by DFT, and not measured, in our plane-wave PAW DFT code. Each is under its method's name: the screened hybrid HSE06; DD-r²SCAN, which is r²SCAN with a share of 1/ε∞ = 0.236 of unscreened exact exchange; the middle-range hybrid HISS; or plain r²SCAN, whose gap is too narrow. The cell has 160 sites, on r²SCAN's lattice, with one mean-value k-point and smooth cutoffs centred on 480 eV (HSE06 and HISS) and 510 eV (DD-r²SCAN and r²SCAN). Each charge's start came from a search of many sites, shapes and spins in r²SCAN and HSE06, on an earlier build. HSE06 relaxed those starts. To find two states that a downhill path joins, one charge's structure is then given the other charge and relaxed. Each method relaxed both states at those spins, and followed each along the line through the minima, with closed shells kept unpolarised. Lower electronic states were searched for at both minima's structures, and not at the other points. The points take a looser SCF tolerance than the default, which moved a test's energy by under 0.2 meV. Where the carrier leaves its orbital on the defect, the difference of the two curves is extended as a straight line. Levels have Kumagai and Oba's correction (Phys. Rev. B 89, 195205), and count from that method's own band edges. The ions beyond the cell are added, as a second vibration that a point charge displaces, to the relaxation energies, Huang–Rhys factors, light, barriers and cross-sections. Cross-sections follow Alkauskas, Yan and Van de Walle (Phys. Rev. B 90, 075202), on each method's anharmonic curves. All take HSE06's electron–phonon coupling with the bands within 26 meV of the edge, uncorrected for the cell's charge, and a point charge's Sommerfeld factor at HSE06's harmonic mean mass. That analysis is by our own code. There is no spin–orbit coupling, dispersion term, vibrational entropy or narrowing of the gap by vibrations.", "lab_check": {"result": "This kind missed most of the marks that were set before it was compared with measurements. Only its levels passed. The figures are HSE06's, mostly for Si, Ge and GaN, and no gate oxide or silicon nitride was checked.", "levels": "Passed in HSE06 and DD-r²SCAN, and missed in the other two. 55 of 57 were found, and missed by 0.13 eV on average (10% of the gap), and by up to 0.67. DD-r²SCAN's missed by 0.13, HISS's by 0.18 and r²SCAN's by 0.28. Differences within a host missed by 0.14 eV, which is 90% of their mean size, though those over 0.2 eV had the right sign in 93% of pairs. The only three in oxides (Ga₂O₃ and ZnO) were all about 0.4 eV too shallow (34 to 71% of their depth). HSE06's gaps of GaN and AlN are 8% too narrow, and the other hybrids' 5 to 16% too wide. Oxides' gaps may be further off.", "relaxation_energies": "Missed. 20 were too large by 0.17 eV on average (53% of the measured mean), as an offset and not a factor, and the other hybrids' were larger still. In GaN about 0.07 eV of that comes from how the measured ones are defined. Changes within a host were good to 28%, and those over 0.1 eV had the right sign in 96% of pairs. Ten phonon energies were 37% too low, largely as they leave out the ions beyond the cell.", "light": "Missed. All 16 energies were too low, by 0.45 eV on average (17%; DD-r²SCAN's missed by 12% and HISS's by 11%) and by up to 1.3 in ZnO, though changes over 0.2 eV within a host all had the right sign. Ten widths in GaN were within 11% on average, but their order was unreliable.", "cross_sections": "Missed badly. 30 of 44 got a value. The 16 that release under three times their relaxation energy were off by a median factor of 10, and by up to 10⁵. The other 14 were off by a median factor of about 6,000, and by up to 10¹⁰ or more, nearly all too low, as were all 7 at attractive centres.", "barriers": "Missed. The cross-sections' own had a value for only 11, which missed by 0.02 eV on average, or as much as their size. Of the 16 classical barriers on the curves, 8 were under 0.1 eV, and the rest were 0.12 to 2.3 eV. So a high barrier or a small cross-section here doesn't show that the real capture is slow."}, "known_error": "A random sample, of 69 levels of 25 defects, was repeated in HSE06 in a cell about twice as large, at one k-point. In gaps over 2 eV the levels moved by 0.3% of the gap on average, the relaxation energies by 1.5% of their mean and the barriers by 5% of theirs. In narrower gaps those were 1.3%, 7% and 27%, the last mostly in a few cases. Cross-sections typically moved under twofold, but at worst by over 10⁵ (in Ge). By the later, fuller set of those repeats, about one in nine distances between the minima, and one in seven Huang–Rhys factors, moved by 10% or more. Searching 26 crossings in all coordinates changed their barriers by about 20% of their mean, and lowered 5 by over 0.1 eV. In a small cell, VASP's HSE06 repeated 172 sums of the two relaxation energies to 0.3% of their mean in the wider gaps, and to 0.5% in the narrower. In one more it ended in another electronic state, and was 55% higher. A barrier that rests on an extended curve is rough. Searching 61 defects again, with three times the random moves, found a lower state at 7 of their 183 stable charges (4%).", "definitions": "Q is the mass-weighted distance along the straight line from the higher charge's minimum (x = 0) to the lower's (x = 1). A charge's relaxation energy is its energy at the other's structure above its own minimum. Its phonon energy is from the cell's curvature along Q about that minimum, and its Huang–Rhys factor counts the phonons in its relaxation. A barrier on the curves is the least classical energy at which the two states meet, with the carrier at its band's edge. Tunnelling or a crossing off the line can make a real activation energy far lower, and a repulsive centre's field adds to it. Marcus's is (released − λ)²/4λ, for the mean relaxation energy λ, where the two are within twofold. A capture is inverted if it releases more than the final charge's relaxation energy. Light's energies are vertical ones, between the level and that band's edge. They're given where they lie in the gap and both charges keep the carrier on the defect, and don't show that it glows. A width is at half height, for a Gaussian. It takes one vibration along the line for all those in the cell, and so is narrower than they would give wherever soft and stiff ones both take part. A cross-section is for direct capture by many phonons alone, into one final structure, and is the coefficient over √(3kT/m), with the density-of-states mass. It leaves out capture through excited or hydrogen-like states, other vibrations, Auger capture and light, so a real one can be far larger. The carrier is taken to be in its band, though many oxides trap holes by themselves. A host's atom between the sites, with an empty site beside it, has sometimes just swung aside by about 1 Å, with its bonds whole. A small v is a vacancy.", "notes_with_values_in_HSE06_unless_they_name_another_method": ["Some of these results are doubtful; see the notes after them."], "band_gap_eV": {"HSE06": 5.59, "DD-r²SCAN": 6.65, "HISS": 6.62, "r²SCAN": 4.91}, "level_above_valence_band_eV": {"HSE06": 1.75, "DD-r²SCAN": 2.12, "HISS": 2.17, "r²SCAN": 1.17}, "distance_between_the_minima_u½Å": {"HSE06": 1.31, "DD-r²SCAN": 1.3, "HISS": 1.31, "r²SCAN": 1.24}, "longest_move_of_an_atom_Å": {"HSE06": 0.26, "DD-r²SCAN": 0.25, "HISS": 0.26, "r²SCAN": 0.25}, "part_of_each_relaxation_energy_from_ions_beyond_the_cell_eV": 0.2, "states": [{"charge": 0, "net_spin_μB": 0, "structure_in_HSE06": "One C lies on a 4-fold site of N, with 3 Al at 1.94 Å. One Be lies 0.47 Å from a 4-fold site of Al, with 3 N at 1.71 to 1.72 Å. Those two atoms are 2.65 Å apart.", "relaxation_energy_eV": {"HSE06": 0.86, "DD-r²SCAN": 0.91, "HISS": 0.98, "r²SCAN": 0.73}, "phonon_energy_meV": {"HSE06": 58, "DD-r²SCAN": 61, "HISS": 62, "r²SCAN": 57}, "Huang_Rhys_factor": {"HSE06": 13.0, "DD-r²SCAN": 14.0, "HISS": 14.0, "r²SCAN": 11.0}}, {"charge": -1, "net_spin_μB": 1, "structure_in_HSE06": "One C lies on a 4-fold site of N, with 3 Al at 1.90 Å and 1 Be at 2.20 Å. One Be lies on a 4-fold site of Al, with 3 N at 1.77 Å and 1 C at 2.20 Å. Those two atoms are 2.20 Å apart.", "relaxation_energy_eV": {"HSE06": 0.83, "DD-r²SCAN": 0.86, "HISS": 0.9, "r²SCAN": 0.76}, "phonon_energy_meV": {"HSE06": 58, "DD-r²SCAN": 59, "HISS": 60, "r²SCAN": 57}, "Huang_Rhys_factor": {"HSE06": 13.0, "DD-r²SCAN": 13.0, "HISS": 13.0, "r²SCAN": 12.0}}], "electron_capture": {"reaction": "Be_Al–C_N(0) + e⁻ → Be_Al–C_N(-1)", "centre": "neutral", "energy_released_eV": {"HSE06": 3.84, "DD-r²SCAN": 4.53, "HISS": 4.45, "r²SCAN": 3.73}, "barrier_on_the_curves_eV": {"HSE06": "over 2.5", "DD-r²SCAN": "over 2.5", "HISS": "over 2.5", "r²SCAN": "over 2.5"}, "Marcus's_barrier_eV": {"HSE06": "over 2.5", "DD-r²SCAN": "over 2.5", "HISS": "over 2.5", "r²SCAN": "over 2.5"}, "emitted_light_eV": {"HSE06": 3.01, "DD-r²SCAN": 3.67, "HISS": 3.55, "r²SCAN": 2.97}, "its_width_at_0_K_eV": {"HSE06": 0.55, "DD-r²SCAN": 0.56, "HISS": 0.58, "r²SCAN": 0.54}, "absorbed_light_that_frees_the_carrier_eV": {"HSE06": 4.71, "DD-r²SCAN": 5.44, "HISS": 5.43, "r²SCAN": 4.47}, "doubts_on_the_cross_section": "In HSE06 the capture releases over three times its relaxation energy, where one vibration gives far too little, and other routes usually take over. The coupling along the line is very weak, as it is where symmetry forbids it, so other vibrations, or a band just past the edge, may carry the capture.", "direct_multiphonon_cross_section_at_300_K_cm²": {"HSE06": "under 1e-24", "DD-r²SCAN": "under 1e-24", "HISS": "under 1e-24", "r²SCAN": "under 1e-24"}, "in_HSE06": {"coupling_eV_per_u½Å": 0.003, "coupling_taken_at": "Be_Al–C_N(-1)", "Sommerfeld_factor_at_300_K": 1.0}}, "hole_capture": {"reaction": "Be_Al–C_N(-1) + h⁺ → Be_Al–C_N(0)", "centre": "attractive", "energy_released_eV": {"HSE06": 1.75, "DD-r²SCAN": 2.12, "HISS": 2.17, "r²SCAN": 1.17}, "barrier_rests_on_an_extended_curve_in": "HSE06, DD-r²SCAN and HISS", "barrier_on_the_curves_eV": {"r²SCAN": 0.09}, "Marcus's_barrier_eV": {"HSE06": 0.24, "DD-r²SCAN": 0.43, "HISS": 0.4, "r²SCAN": 0.06}, "emitted_light_eV": {"HSE06": 0.89, "DD-r²SCAN": 1.2, "HISS": 1.19, "r²SCAN": 0.44}, "its_width_at_0_K_eV": {"HSE06": 0.57, "DD-r²SCAN": 0.59, "HISS": 0.63}, "absorbed_light_that_frees_the_carrier_eV": {"HSE06": 2.58, "DD-r²SCAN": 2.98, "HISS": 3.07, "r²SCAN": 1.93}, "doubts_on_the_cross_section": "An attractive centre often captures much faster through its hydrogen-like states. A value over 2.7e-14 cm² passes what s-wave scattering allows at 300 K, so it only shows that the capture is very fast.", "direct_multiphonon_cross_section_at_300_K_cm²": {"HSE06": 5.9e-15, "DD-r²SCAN": 3.2e-16, "HISS": 8.4e-16, "r²SCAN": 1.3e-13}, "its_range_among_the_hybrids_in_decades": 1.3, "in_HSE06": {"coupling_eV_per_u½Å": 0.086, "coupling_taken_at": "Be_Al–C_N(0)", "Sommerfeld_factor_at_300_K": 16.0, "coefficient_at_300_K_cm³_per_s": 5.5e-08, "cross_section_cm²": {"150 K": 8.2e-15, "450 K": 6.7e-15}, "its_activation_energy_near_300_K_eV": 0.0}}, "agreement_between_methods": {"the_level_lies": {"in the gap's lower half": "HSE06, DD-r²SCAN, HISS and r²SCAN"}, "the_lower_barrier_on_the_curves_is": {"the hole's": "HSE06, DD-r²SCAN, HISS and r²SCAN"}, "the_electron's_capture_is": {"inverted": "HSE06, DD-r²SCAN, HISS and r²SCAN"}, "the_hole's_capture_is": {"inverted": "HSE06, DD-r²SCAN, HISS and r²SCAN"}, "range_of_λ_among_the_hybrids_as_percent_of_its_mean": 11}, "atoms_in_HSE06": {"orbital_that_takes_the_carrier": "By Löwdin's projections at x = 0.5 and one k-point, which can make like atoms differ, it has 65% on C1 (mostly p), and 2% on the half of the atoms that is furthest from the defect.", "bonds_and_near_distances_that_change_most_Å_from_0_to_-1": ["N1–Be1 1.715 → 1.767", "N2–Be1 1.715 → 1.767", "N3–Be1 1.715 → 1.766", "Al3–C1 1.938 → 1.905", "Al2–C1 1.937 → 1.904", "Al1–C1 1.937 → 1.904"], "columns": "atom | place at x = 0, in Å from the defect's middle | move to x = 1, in Å | moments at x = 0 and 1, in μB | Bader charges likewise", "nearest_atoms": ["C1 | 0.00 0.00 1.32 | 0.00 0.00 -0.19 | 0.00 0.53 | -1.81 -2.39", "Be1 | 0.00 0.00 -1.32 | 0.00 0.00 0.26 | 0.00 0.08 | 1.71 1.71", "N1 | 1.48 -0.86 -1.43 | 0.01 -0.01 0.00 | 0.00 0.03 | -2.47 -2.48", "N2 | -1.48 -0.86 -1.43 | -0.01 -0.01 0.00 | 0.00 0.03 | -2.47 -2.47", "N3 | 0.00 1.71 -1.43 | 0.00 0.02 0.00 | 0.00 0.03 | -2.47 -2.47", "Al1 | 1.66 -0.96 1.64 | -0.06 0.04 -0.02 | 0.00 0.04 | 2.46 2.45", "Al2 | -1.66 -0.96 1.64 | 0.06 0.04 -0.02 | 0.00 0.04 | 2.46 2.45", "Al3 | 0.00 1.91 1.64 | 0.00 -0.07 -0.02 | 0.00 0.04 | 2.46 2.45"]}, "curves_in_HSE06": {"columns": "x | Q in u½Å | the cell's energy in eV above its own minimum, of Be_Al–C_N(0) | of Be_Al–C_N(-1). Brackets mark a point that the curve leaves out, as one charge's electrons are changing their state there or before it, and a dash one that wasn't obtained.", "points": ["-1.92 | -2.51 | 2.601 | 5.159", "-1.41 | -1.84 | 1.400 | 3.539", "-0.93 | -1.21 | 0.602 | 2.278", "-0.45 | -0.59 | 0.143 | 1.309", "0.00 | 0.00 | 0.000 | 0.629", "0.25 | 0.33 | 0.043 | 0.358", "0.50 | 0.65 | 0.170 | 0.162", "0.75 | 0.98 | 0.378 | 0.041", "1.00 | 1.31 | 0.664 | 0.000", "1.46 | 1.91 | 1.385 | 0.155", "1.90 | 2.48 | (2.236) | 0.640", "2.28 | 2.98 | (2.975) | 1.373", "2.87 | 3.75 | – | 3.537"]}, "host_crystal": {"primitive_cell_Å": ["3.1071 0.0000 0.0000", "-1.5536 2.6908 0.0000", "0.0000 0.0000 4.9789"], "supercell_matrix": [[-4, 0, 0], [1, -2, 2], [2, 5, 0]], "nearest_image_Å": 12.4, "means_over_directions_in_r²SCAN": {"optical_permittivity": 4.24, "static_permittivity": 8.23, "mean_longitudinal_optical_phonon_meV": 113}, "masses_of_one_band_and_valley_in_HSE06": {"electron": {"density_of_states": 0.3, "harmonic_mean": 0.3}, "hole": {"density_of_states": 1.6, "harmonic_mean": 0.64}}}, "notes_on_the_results": {"notes_with_values_in_HSE06_unless_they_name_another_method": ["At its own structure Be_Al–C_N(0) has a lower electronic state than the one whose values are given: by 0.07 eV in DD-r²SCAN (net spin 0 μB), 0.02 eV in HISS (net spin 0 μB) and 0.04 eV in r²SCAN (net spin 0 μB).", "At the other charge's structure Be_Al–C_N(0) has a lower electronic state than the one whose values are given: by 0.07 eV in HSE06 (net spin 0 μB), 0.18 eV in DD-r²SCAN (net spin 0 μB), 0.11 eV in HISS (net spin 0 μB) and 0.11 eV in r²SCAN (net spin 0 μB)."]}, "run_times": ["HSE06 relaxation and search for lower electronic states in our DFT code, 3 runs (160 atoms): 20 to 37 s each on one H100.", "HSE06 in our DFT code: both charges' relaxations, the points of both curves, and the searches for lower electronic states (160 atoms): 187 s on one H100.", "HSE06 relaxation of the perfect supercell, and band edges in the primitive cell, in our DFT code (160 atoms): 16 s on one H200.", "HSE06 electron–phonon couplings with the band edges in our DFT code (160 atoms): 82 s on one H100.", "DD-r²SCAN in our DFT code: both charges' relaxations, the points of both curves, and the searches for lower electronic states (160 atoms): 533 s on one H100.", "DD-r²SCAN relaxation of the perfect supercell, and band edges in the primitive cell, in our DFT code (160 atoms): 17 s on one H200.", "HISS in our DFT code: both charges' relaxations, the points of both curves, and the searches for lower electronic states (160 atoms): 517 s on one H100.", "HISS relaxation of the perfect supercell, and band edges in the primitive cell, in our DFT code (160 atoms): 34 s on one H200.", "r²SCAN in our DFT code: both charges' relaxations, the points of both curves, and the searches for lower electronic states (160 atoms): 1,725 s on 32 vCPUs (AMD EPYC 9755).", "r²SCAN relaxation of the perfect supercell, and band edges in the primitive cell, in our DFT code (160 atoms): 12 s on one H200."]}